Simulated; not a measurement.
{"step": "HN(CH3)2* → N(CH3)2* + H*", "face": "TiSi(210)", "about": "Part of a network of reactions for the thermal atomic layer deposition of TiSi on itself. The slab was cut from the crystal at rev-vdW-DF2's lattice (a = 6.520, b = 3.632, c = 4.994 Å), and is 8.2 Å thick, with its lowest 56% of atoms held and Si outermost. In rev-vdW-DF2 it had the lowest surface energy of 38 endings of 9 low-index faces that aren't polar, each in its smallest cell, at chemical potentials midway between those of the film's equilibria with its two neighbouring solids. In rev-vdW-DF2's tests of this slab with Cl, CO and an adatom, a finer k-mesh than the energies' moved an energy of adsorption by up to 0.005 eV (0.3%), a wider cell (where the site was the same) by 0.006 eV (0.4%), and more held layers by 0.03 eV (1.6%), where the percentages are of those energies' mean size.", "method": "Plane-wave PAW DFT in our DFT code. rev-vdW-DF2 made the structures and vibrations, from starts that learned potentials proposed, and r²SCAN+rVV10, optB88-vdW and RPBE are single points on those structures. optB88-vdW is close kin to rev-vdW-DF2, so their agreement shows little, and RPBE has no dispersion, so it binds large fragments too weakly. A star marks what is adsorbed. Each fragment is alone in its cell on a clean face, where a film that grows is crowded and rough. Energies are electronic, with no zero-point energy unless they say so. The slab is Ti32Si32, with its lowest 36 atoms held, in a cell of 0.97 nm² by 25 Å, with a dipole correction. Its k-mesh is 2×2 shifted for structures and 3×3 shifted for energies, which are extrapolated from a Gaussian smearing of 0.2 eV. Each energy had a search for lower electronic states. rev-vdW-DF2's also tested for a magnet, and the other methods have spin only where it found one. Wavenumbers are with the slab held still, so by the reduced mass the stretch of a bond to one of its atoms is too low, by up to about half where that atom is much the lighter. Reactants and products are each at their lowest found, and apart, from runs that aren't among those timed here. Free molecules and solids were relaxed in rev-vdW-DF2 too, in cells and meshes of their own, and each method has one cutoff for them and the slab. Atoms count as bonded within 1.22 times the sum of their covalent radii plus 0.1 Å, and hollows of different stacking aren't told apart.", "search": "The learned potential PET-MAD began 18 scans and 40 guesses with the bonds half made, and refined the lowest, which it also tried at 24 other places. Another learned potential climbed from 32 copies of the lowest tops. DFT tried 4 of the lowest paths, and a lower one may exist. Moves between sites and conformers are taken to be faster than the step. One calculator jumped between all these structures, which is the likely cause of any warning on its trajectory's energy.", "known_errors": ["Against 15 barriers of small molecules on Ru, Rh, Ir and NiAl, derived from measurements (three are those of functionals that match molecular beams, one of them RPBE), the mean absolute error was 0.41 eV (46% of the mean size) in rev-vdW-DF2, 0.50 (55%) in r²SCAN+rVV10, 0.35 (39%) in optB88-vdW and 0.16 (18%) in RPBE. On average rev-vdW-DF2 put the 7 from the gas 0.56 eV (77%) too low, the 5 splittings on the surface 0.29 eV (31%) too low and the 3 recombinations 0.28 eV (22%) too high. In rev-vdW-DF2, 29 differences between them of over 0.2 eV (0.87 on average) were 58% off, and 86% had the right sign. So rev-vdW-DF2 missed our pass mark (0.2 eV and 25%, with differences under 50% off and 85% right in sign). RPBE met it. Trends between faces are barely tested. No measured case had a halogen, a precursor or a large ligand, or was on Mo or a silicide.", "A random 162 steps were searched again on PET-MAD alone, about three times as hard and from another seed. In rev-vdW-DF2 its top was over 0.1 eV lower (about 14% of a typical barrier) in 24, and that much higher in 11. Only 10 of the lower ones were converged saddles that lead to the products, and those were at most 0.5 eV lower.", "As a test of the program alone, VASP made r²SCAN+rVV10 single points on the same structures for 1099 steps of smaller fragments without spin. Its barriers differed from our DFT code's by a mean 0.004 eV (0.6% of their mean size), and by at most 0.03."], "outcome": "The top is a saddle that was converged on DFT's forces, with a negative curvature along its mode. DFT relaxations from its two sides gave the structures before and after it. Those could stop at 0.05 eV/Å, so either may be a shelf and no true minimum.", "top_above_the_reactants_eV": {"rev-vdW-DF2": 1.12, "r²SCAN+rVV10": 1.22, "optB88-vdW": 1.14, "RPBE": 1.18, "range": "0.10 eV, 9% of their mean size (0.10 eV without RPBE)"}, "top_above_the_free_molecule_eV": {"rev-vdW-DF2": -0.3, "r²SCAN+rVV10": -0.28, "optB88-vdW": -0.33, "RPBE": 0.54, "range": "0.87 eV, 240% of their mean size (0.05 eV without RPBE)", "signs": "differ, but only by RPBE's"}, "reaction_energy_eV": {"rev-vdW-DF2": 0.31, "r²SCAN+rVV10": 0.38, "optB88-vdW": 0.35, "RPBE": 0.58, "range": "0.27 eV, 67% of their mean size (0.07 eV without RPBE)", "signs": "agree"}, "rates": {"about": "By transition-state theory, at kT/h over the highest in free energy of the top and the two sides, with no tunnelling, diffusion or count of equivalent paths. Where two fragments meet, a constant is per site, and is to be multiplied by both coverages. The adsorbate's atoms vibrate harmonically on a rigid slab, with imaginary modes and those under 50 cm⁻¹ raised to that, which understates the entropy of what is loosely bound.", "°C": [200, 300, 400], "forward": {"rev-vdW-DF2_zero_point_change_to_the_top_eV": -0.25, "rev-vdW-DF2_prefactor_over_the_top_at_300_°C_per_s": "2.4e+13", "log10_rate_constant_per_s": {"rev-vdW-DF2": [4.0, 5.8, 7.0], "r²SCAN+rVV10": [3.0, 4.9, 6.2], "optB88-vdW": [3.8, 5.6, 6.8], "RPBE": [3.4, 5.2, 6.5], "range": [1.0, 0.9, 0.8], "range_without_RPBE": [1.0, 0.9, 0.8]}}, "backward": {"rev-vdW-DF2_zero_point_change_to_the_top_eV": -0.07, "rev-vdW-DF2_prefactor_over_the_top_at_300_°C_per_s": "1.2e+14", "log10_rate_constant_per_s": {"rev-vdW-DF2": [6.2, 7.6, 8.7], "r²SCAN+rVV10": [5.9, 7.4, 8.5], "optB88-vdW": [6.3, 7.8, 8.8], "RPBE": [8.4, 9.4, 10.2], "range": [2.5, 2.0, 1.7], "range_without_RPBE": [0.4, 0.4, 0.3]}}, "from_the_gas": {"about": "Of an ideal gas that is trapped at every collision, and then either leaves or takes this step, on 15 sites a nm².", "collisions_per_site_and_s_at_10_Pa": [12000.0, 11000.0, 10000.0], "log10_chance_per_collision": {"rev-vdW-DF2": [0.0, -0.1, -0.3], "r²SCAN+rVV10": [0.0, -0.2, -0.4], "optB88-vdW": [0.0, -0.1, -0.2], "RPBE": [-7.8, -6.9, -6.3], "range": [7.8, 6.8, 6.1], "range_without_RPBE": [0.0, 0.1, 0.2]}}}, "in_rev-vdW-DF2": {"apart": {"HN(CH3)2*": "N to 1 Ti", "N(CH3)2*": "N to 1 Si and 1 Ti", "H*": "H to 1 Si and 2 Ti"}, "along_the_path": {"before": {"eV_against_the_top_on_the_structures_mesh": -1.12, "parting_N5–H6_Å": 1.03, "bonded": "N to 1 Ti"}, "top": {"eV_against_the_top_on_the_structures_mesh": 0.0, "parting_N5–H6_Å": 1.59, "bonded": "N to 1 Ti; H to 1 Si and 1 Ti"}, "after": {"eV_against_the_top_on_the_structures_mesh": -0.48, "parting_N5–H6_Å": 2.42, "bonded": "N to 1 Ti; H to 1 Si and 2 Ti"}}, "at_the_top": {"bonds_to_the_slab_Å": {"N5–Ti(s)": [2.02], "H6–Si(s)": [1.74], "H6–Ti(s)": [1.93]}, "own_bonds_Å": {"C1–N5": 1.46, "N5–C7": 1.45}, "bader_charge_e": -0.58, "bader_charges_e": {"C1": 0.32, "N5": -1.04, "C7": 0.33}, "work_function_eV": {"clean": 4.59, "with_it": 3.99}, "d_band_centre_of_the_bonded_atoms_when_clean_eV": 0.99, "largest_move_of_a_slab_atom_Å": 0.31, "wavenumbers_cm-1": "752i 49 71 77 139 172 182 264 420 496 712 913 1024 1053 1087 1134 1210 1245 1378 1400 1413 1420 1433 1438 2872 2877 2921 2925 3004 3005", "structure_Å": "C1 0.00 0.00 2.72; H2 -0.87 -0.04 3.41; H3 -0.09 0.90 2.10; H4 0.92 0.09 3.33; N5 0.07 -1.20 1.90; H6 -1.31 -1.31 1.13; C7 0.12 -2.41 2.71; H8 -0.65 -2.38 3.51; H9 1.11 -2.50 3.18; H10 -0.05 -3.30 2.09; Ti(s) 0.14 -0.99 -0.11; Si(s) -2.59 -1.04 -0.02"}}, "notes": ["No barrier was sought between the gas and its adsorbed state."], "run_times": ["a search for a fragment's poses with the learned potential PET-MAD (74 atoms): 591 s on 16 vCPUs (Intel Xeon).", "a search for a step's saddles with the learned potential PET-MAD (74 atoms): 900 s on 16 vCPUs (AMD EPYC).", "rev-vdW-DF2 search for a saddle and its ends in our DFT code, with the learned potential PET-MAD choosing the steps, 2 runs (74 atoms): 308 to 776 s each on 16 vCPUs (AMD EPYC, Intel Xeon).", "rev-vdW-DF2 relaxation of a slab in our DFT code (64 atoms): 52 s on 16 vCPUs (Intel Xeon).", "rev-vdW-DF2 single point on a slab in our DFT code, with a search for lower electronic states, 3 runs (64 to 74 atoms): 60 to 227 s each on 16 vCPUs (AMD EPYC, Intel Xeon).", "r²SCAN+rVV10 single point on a slab in our DFT code, with a search for lower electronic states, 2 runs (64 to 74 atoms): 151 to 346 s each on 16 vCPUs (Intel Xeon).", "optB88-vdW single point on a slab in our DFT code, with a search for lower electronic states, 2 runs (64 to 74 atoms): 52 to 72 s each on 16 vCPUs (Intel Xeon).", "RPBE single point on a slab in our DFT code, with a search for lower electronic states, 2 runs (64 to 74 atoms): 32 to 43 s each on 16 vCPUs (Intel Xeon).", "searches for saddles and their ends with a learned potential, and not DFT (74 atoms): 21 s on one shared H100.", "rev-vdW-DF2 force constants of an adsorbate by finite differences in our DFT code, 2 runs (74 atoms): 275 to 1,318 s each on 16 vCPUs (AMD EPYC, Intel Xeon)."]}